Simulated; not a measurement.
{"formula": "ScRh6Si4", "space_group": "P-6m2", "property": "optical response and colour of a metal", "method": {"name": "r²SCAN", "program": "dft", "known_error": "In our tests on 21 metals, its reflectance near 633 nm missed the measured one by 4 percentage points in the median, but by 19 to 28 in copper, TiN and AuAl₂, and in an earlier test by 38 in VN."}, "notes": ["The spectrum is that of independent particles, without local fields or spin–orbit coupling. The free electrons' damping isn't calculated, but taken as 0.1 eV. The transitions between bands are smeared by 0.1 eV, and their lifetimes, which would smooth peaks and dips, are left out.", "A reflectance is a flat surface's at normal incidence, and the colour is that of its mirror reflection in daylight. They and ε are means over polarisations. The film is free-standing and has that mean ε, and the sunlight is AM1.5G. The sphere is far smaller than the wavelength, and a value for a range is a mean over photon energy.", "The lowest plasmon is taken as the first energy at which ε₁ rises through zero with an ε₂ under 2, or under 5 if that zero is sharp. The strongest peak of energy loss can lie far higher. Over 8 eV ε₁ often grazes zero, so the plasmon can be many eV wide, and another zero could have counted. Its energy hasn't been tested against measurement."], "structure": {"cell": {"a": 6.957, "c": 3.691}, "sites": [["Sc", "1a", 0, 0, 0], ["Rh", "3j", 0.5332, 0.4668, 0], ["Rh", "3k", 0.1959, 0.8041, 0.5], ["Si", "1c", "1/3", "2/3", 0], ["Si", "3k", 0.8024, 0.1976, 0.5]], "relaxed_in": "r²SCAN", "starting_structure": "a calculated one from the Open Quantum Materials Database"}, "values": {"unscreened_plasma_energy_of_free_electrons_eV": 3.23, "least_unscreened_plasma_energy_over_polarisations_eV": 2.98, "polarisation_of_plasmon_and_onset": "along c", "lowest_plasmon_eV": 19.3, "interband_onset_eV": null, "reflectance_percent": {"450 nm": 50, "550 nm": 50, "633 nm": 53, "650 nm": 54}, "permittivity_at_633_nm": {"ε1": 1.9, "ε2": 20}, "interband_ε2": {"0.5 eV": 38, "0.75 eV": 38, "1 eV": 32, "1.25 eV": 30, "1.5 eV": 29, "2 eV": 20, "3 eV": 14, "5 eV": 9.8}, "colour_CIELAB": {"L*": 76, "a*": 3, "b*": 1, "C*": 3}, "sunlight_absorbed_by_an_opaque_piece_percent": 45, "daylight_through_a_10_nm_film_percent": 24, "width_of_hyperbolic_range_eV": 0.0, "absorption_of_a_small_sphere_in_water_um2_per_um3": {"400 to 700 nm": 14, "700 to 1350 nm": 4.3}, "mean_interband_ε2_from_800_to_2500_nm": 34}, "ground_state": {"method": "r²SCAN", "program": "dft", "energy_above_hull_meV_per_atom": 0, "magnetic_order": "none"}, "notes_on_the_results": {"notes": ["The free electrons' plasma energy is 3.23 eV (3.0 across c and 3.7 along c). The plasmon is given for light polarised along c, where the crystal conducts best. That polarisation's ε₁ first rises through zero at 0.65 eV, but with an ε₂ of 15 that is too damped to count as a plasmon. The lowest zero that is sharp, or has little loss, is the plasmon at 19.30 eV.", "Up to 8 eV, the mean ε₂ of the transitions between bands has a local peak of 40 at 0.6 eV. For light polarised along c, the ε₂ of the transitions between bands is already over 1 at 0.3 eV, the lowest energy that is looked at, so no onset is given. A clear window, in which it stays under 1 just above the plasmon, is looked for only where the plasmon lies under 5 eV.", "At 633 nm, by axis, ε is −1.5 + 19i across c and 8.6 + 23i along c. Depending on the polarisation, it reflects 54% across c and 51% along c, a contrast of 3 points.", "The absorption of a small sphere of it in water has no strong, clear peak between 0.5 and 5 eV, but rises to 45 μm² per μm³ by 5 eV. The sphere's plasmon needs ε₁ near −3.5 and a small ε₂.", "From 4.74 eV to 5.80 eV, ε₁ is negative for one polarisation and positive for another, and that is the widest of several such stretches. But to count as hyperbolic it has to be larger in size than ε₂ in both, and no such range is 0.05 eV wide. Within that stretch it comes nearest at 5.48 eV, where ε is 1.0 + 8.8i across c and −1.9 + 8.7i along c."]}, "run_times": {"this_property": ["r²SCAN single point with independent-particle optics (11 atoms, 588 k-points, 150 bands, k·p interpolation between the k-points): 2.3 min on 4 vCPUs (AMD EPYC)."]}}